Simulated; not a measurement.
{"formula": "Ag5Al7", "space_group": "Amm2", "property": "plasma frequency and Fermi velocity", "method": {"name": "r²SCAN", "program": "The DFT code and BoltzTraP2 26.3.1", "known_error": "In our tests on 28 metals, its plasma frequencies missed the measured ones by 13% in the median and were mostly too high, most of all in the magnets Fe and FeSn, at 1.7 and 2.6 times the measured."}, "notes": ["BoltzTraP2 interpolated the bands from 3264 irreducible k-points. The sums over the Fermi surface are at 300 K, without spin–orbit coupling. The plasma frequency is Drude's, unscreened. All electrons are taken to have one mean free path λ, which isn't calculated. Correlations that make electrons heavier are left out."], "structure": {"cell": {"a": 3.932, "b": 6.016, "c": 16.64}, "sites": [["Ag", "2a", 0, 0, 0], ["Ag", "2a", 0, 0, 0.1712], ["Ag", "2a", 0, 0, 0.5025], ["Ag", "4e", 0.5, 0.2489, 0.4085], ["Al", "2a", 0, 0, 0.3337], ["Al", "2a", 0, 0, 0.6651], ["Al", "2a", 0, 0, 0.8328], ["Al", "4e", 0.5, 0.2448, 0.745], ["Al", "4e", 0.5, 0.2465, 0.0782]], "relaxed_in": "r²SCAN", "starting_structure": "a calculated one from the Alexandria database"}, "values": {"plasma_frequency_eV": 6.47, "rms_fermi_velocity_1e5_m_per_s": 9.55, "resistivity_times_mean_free_path_1e-16_ohm_m2": 11.9, "lowest_plasma_frequency_eV": 5.68, "highest_plasma_frequency_eV": 7.19, "resistivity_times_mean_free_path_along_best_axis_1e-16_ohm_m2": 10.0, "resistivity_times_mean_free_path_along_worst_axis_1e-16_ohm_m2": 14.0}, "ground_state": {"method": "r²SCAN", "program": "dft", "energy_above_hull_meV_per_atom": 36, "magnetic_order": "none"}, "notes_on_the_results": {"notes": ["The plasma frequency is 7.19 eV along a, 6.46 along b and 5.68 along c, with a root mean square of 6.47. On their own k-mesh, these sums have 0.29 states per eV and atom at the Fermi level.", "The resistivity times λ is 10.0 × 10⁻¹⁶ Ω m² along a, 12.2 along b and 14.0 along c, with a harmonic mean of 11.9."]}, "run_times": {"this_property": ["r²SCAN single point with band energies, 13 runs (12 atoms, 240 k-points): from 9 s (bands at 79 k-points) to 39 s (bands at 816 k-points) on 16 vCPUs (AMD EPYC), summing to 5.4 min.", "BoltzTraP2, band interpolation and Boltzmann transport, 4 runs (12 atoms): from 15 s (9 bands, 198 irreducible k-points) to 31 s (9 bands, 1,243 irreducible k-points) on 4 vCPUs (AMD EPYC), summing to 88 s.", "BoltzTraP2, band interpolation and Boltzmann transport (12 atoms, 9 bands, 3,264 irreducible k-points): 57 s on 32 vCPUs (AMD EPYC).", "Together these used 2.0 vCPU-hours."]}}